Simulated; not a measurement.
{"material": "amorphous SiO₂/largely crystalline HfO₂ with an oxide layer of 75% Lu and 25% Nb", "family": "dipole layers between amorphous silica and largely crystalline hafnia", "design": {"dopant": "Lu", "codopant": "Nb", "share": 25}, "added_cations_1e14_per_cm2": {"Lu": 5.44, "Nb": 1.81}, "method": "Learned potentials made this structure. NEP89 quenched the two films, and PET-MAD relaxed them, and then, with every mass set to 25 u, melted the middle of the stack at 5000 K, held it at 3200 K for 4.5 ps, cooled it to 1400 K in 9 ps and then to 100 K, and relaxed it. r²SCAN at 500 eV (PAW, Γ point, dipole correction) then relaxed it for up to 12 steps, towards 0.12 eV/Å. Atoms tagged 0 stayed where the potentials put them, and those tagged 2 moved as one body. The undoped stacks' and crystalline oxides' values were calculated beforehand in the DFT code, with the same PAW files. A threshold shift is the vacuum step of a blank, which is the same stack with a layer of HfO₂, less this stack's.", "check_against_measurements": "This method missed its check: for six elements, differences between mean shifts were 0.32 V off, where 0.25 was allowed and predicting no change gives 0.44. That supports a large change's direction, and not its size. The other quantities are unchecked. No measured shift was compared for Lu. No measured shift was compared for Nb.", "limits": "There is no silicon channel, gate metal or fixed charge, and the layer was put at the interface by hand. The potentials have no explicit long-range electrostatics. PET-MAD's energies favour large dipoles more than r²SCAN's do, so it probably exaggerates differences between layers. The slab's free faces can set its gap. The melt's height is fixed by an assumed volume for each oxide, which the added thickness mostly repeats.", "note": "This is one small glass. Its step scatters from glass to glass by 0.6 to 1.2 V, depending on the layer, so only the mean of many is a prediction. A state's shares are as the DFT code divides it among the atoms, and another division would give other shares.", "zero_of_the_shifts": "The blank only adds HfO₂ to HfO₂, which should shift nothing, yet its vacuum step lies 0.26 ± 0.05 V from that of the stack with no layer, for an unknown cause. So the zero of these shifts is unsure by about that much, and those from the blank were mostly more negative than the measured ones. This layer's mean shift is negative from the blank and positive from the stack with no layer, so the calculation doesn't show which way it moves a threshold.", "threshold_shift_of_all_cells_V": {"mean": -0.088, "standard_error": 0.078, "cells": 126, "mean_from_the_stack_with_no_layer": 0.186}, "r2SCAN": {"vacuum_step_hafnia_less_silica_eV": -0.17, "slab_gap_eV": 3.404, "highest_filled_state_shares": {"O": 0.92, "Si": 0.01, "Hf": 0.03, "Lu": 0.04, "Nb": 0.0}, "lowest_empty_state_shares": {"O": 0.34, "Si": 0.01, "Hf": 0.03, "Lu": 0.02, "Nb": 0.61}, "threshold_shift_V": -1.422, "largest_force_left_eV_per_angstrom": 0.108, "dopants": {"Lu": {"effective_coordination_number": 4.88, "oxygen_bond_angstrom": 2.182, "share_of_its_oxygens_on_Si": 0.42, "share_of_its_oxygens_on_Hf": 0.54}, "Nb": {"effective_coordination_number": 3.87, "oxygen_bond_angstrom": 1.872, "share_of_its_oxygens_on_Si": 0.25, "share_of_its_oxygens_on_Hf": 0.25}}, "Si_O_Si_bridges": 41, "oxygens_on_one_Si": 14, "O_O_bonds": 0}, "structure_from_the_learned_potentials": {"cell_angstrom": [10.5, 10.5, 29.0], "elements": "O O O Si O O Si O O Si Si Si O O Si Si O Si O Si O Si Si Si O O Si O Si O O O Si Si O O Si O O Si O O Si O O O O O O O O O O Si O Si Si O O Si O O O O O O O O Si O O O O O O O Hf Hf Hf Hf Hf Hf O Hf O Hf O O O O Hf O Hf O O O Hf O O Hf O O O O O O Hf Hf O O O O Hf Hf O O O O O O O O O O Hf O O O O O Hf Hf Hf Hf O Hf O Hf O O O O O Hf O O O Lu O Lu Nb O O Lu O O O O Nb O Lu Lu O O O Lu", "tags": "1001000010000011101111011111001000101000010000101111001100011000011101012112222121111112122211222211221111112121212121112122212122112222121212211111111111111111111111", "positions_angstrom": [[4.798, 7.133, 14.909], [1.394, 6.51, 7.338], [8.62, 4.161, 5.081], [9.966, 7.509, 10.962], [8.257, 10.079, 8.62], [5.277, 7.773, 5.553], [3.845, 8.242, 6.12], [9.301, 0.424, 6.519], [4.415, 10.37, 11.65], [4.896, 7.31, 8.831], [1.675, 0.043, 8.706], [8.517, 4.153, 8.209], [9.757, 8.275, 7.252], [2.667, 0.768, 7.669], [8.282, 10.146, 10.251], [7.309, 2.331, 10.9], [6.204, 1.707, 11.921], [6.628, 7.547, 6.406], [5.228, 8.14, 10.183], [3.43, 1.049, 10.993], [4.083, 1.978, 9.838], [8.764, 7.484, 15.935], [4.367, 3.67, 6.124], [5.989, 0.075, 12.128], [8.505, 1.219, 10.698], [0.11, 3.554, 16.358], [7.834, 5.267, 11.034], [0.614, 7.484, 12.077], [2.022, 5.938, 5.956], [6.277, 7.185, 7.973], [9.341, 9.044, 10.85], [3.202, 4.806, 5.989], [3.911, 0.792, 6.659], [8.727, 9.536, 7.17], [6.533, 2.606, 9.476], [3.847, 7.892, 7.724], [3.83, 6.483, 13.863], [3.892, 2.138, 5.701], [4.679, 3.568, 7.713], [0.535, 7.675, 8.059], [0.061, 2.708, 6.25], [7.839, 3.721, 11.571], [7.195, 4.681, 5.751], [7.486, 8.92, 6.339], [1.434, 8.998, 8.302], [0.747, 5.16, 5.239], [7.677, 1.442, 16.878], [3.81, 9.864, 5.878], [0.017, 7.117, 9.491], [6.904, 9.814, 11.025], [2.87, 0.12, 16.529], [2.925, 1.872, 12.262], [7.202, 4.192, 7.289], [10.064, 4.243, 5.9], [6.407, 5.942, 11.436], [5.058, 6.748, 11.071], [5.148, 2.332, 8.641], [7.341, 6.294, 5.69], [0.371, 0.977, 8.505], [1.751, 3.391, 16.446], [2.256, 0.11, 10.254], [2.702, 7.331, 5.366], [9.688, 4.899, 7.352], [8.979, 2.593, 8.325], [5.714, 4.137, 5.273], [4.407, 5.997, 9.718], [2.644, 4.706, 16.386], [8.185, 5.057, 9.478], [9.943, 1.676, 7.374], [9.135, 9.056, 16.24], [5.21, 1.019, 7.655], [10.224, 4.238, 13.71], [9.989, 0.934, 23.919], [1.175, 10.118, 18.416], [9.956, 4.547, 20.26], [1.24, 3.327, 21.903], [2.992, 4.744, 22.385], [1.24, 2.081, 23.491], [8.246, 7.326, 23.494], [3.166, 5.861, 18.106], [6.492, 4.745, 22.384], [9.849, 5.709, 18.344], [10.256, 7.505, 19.119], [8.384, 8.535, 19.828], [2.268, 6.999, 13.993], [3.011, 0.65, 18.511], [1.216, 5.019, 18.496], [8.251, 8.575, 21.912], [6.484, 4.429, 20.182], [1.241, 5.854, 22.104], [9.992, 9.99, 22.397], [1.243, 8.576, 21.911], [1.3, 3.312, 19.707], [9.983, 9.696, 20.381], [9.996, 8.622, 23.874], [2.991, 8.624, 23.867], [8.241, 2.079, 23.489], [2.989, 3.377, 23.859], [8.946, 6.34, 11.527], [6.623, 5.679, 18.1], [9.99, 3.375, 23.865], [4.74, 0.606, 22.1], [10.011, 2.142, 19.228], [2.942, 7.459, 17.087], [4.589, 9.667, 18.302], [3.118, 4.515, 20.143], [4.516, 8.382, 19.84], [1.907, 0.502, 14.899], [4.743, 5.858, 22.096], [5.17, 6.936, 18.683], [6.489, 3.376, 23.855], [2.877, 2.023, 20.037], [2.989, 9.992, 22.393], [6.366, 0.353, 18.336], [2.996, 6.182, 23.913], [5.974, 10.185, 16.262], [8.243, 0.602, 22.105], [2.761, 7.283, 19.749], [8.273, 4.36, 18.131], [3.958, 4.959, 13.442], [2.991, 0.936, 23.915], [4.878, 4.514, 18.072], [1.239, 0.604, 22.106], [4.738, 3.332, 21.901], [6.491, 9.993, 22.393], [1.929, 2.452, 17.779], [6.493, 6.182, 23.912], [0.028, 0.794, 15.655], [8.247, 3.327, 21.903], [8.244, 5.855, 22.1], [8.305, 3.172, 19.784], [4.749, 3.236, 19.686], [4.74, 2.082, 23.485], [4.744, 7.328, 23.491], [9.992, 6.18, 23.917], [9.993, 4.742, 22.389], [9.986, 6.432, 16.368], [1.243, 7.327, 23.495], [8.442, 1.385, 14.203], [6.494, 8.624, 23.865], [3.002, 9.826, 20.273], [4.742, 8.58, 21.908], [6.489, 0.935, 23.913], [1.237, 8.673, 19.79], [6.851, 1.816, 19.677], [7.943, 3.915, 15.296], [6.427, 9.431, 20.186], [2.37, 8.758, 12.61], [5.416, 2.23, 14.868], [9.386, 9.872, 14.294], [6.736, 1.065, 15.245], [4.764, 1.726, 18.28], [0.806, 9.917, 13.498], [3.834, 3.021, 13.775], [6.466, 10.226, 13.62], [3.312, 9.699, 14.208], [8.159, 9.88, 18.419], [7.945, 6.677, 19.252], [9.393, 3.082, 14.904], [4.132, 7.213, 12.305], [4.182, 8.815, 16.063], [0.227, 6.281, 14.02], [2.207, 2.533, 15.062], [7.42, 6.85, 16.595], [9.024, 7.575, 14.287], [9.835, 0.489, 17.711]]}, "structure_after_r2SCAN": {"cell_angstrom": [10.5, 10.5, 29.0], "elements": "O O O Si O O Si O O Si Si Si O O Si Si O Si O Si O Si Si Si O O Si O Si O O O Si Si O O Si O O Si O O Si O O O O O O O O O O Si O Si Si O O Si O O O O O O O O Si O O O O O O O Hf Hf Hf Hf Hf Hf O Hf O Hf O O O O Hf O Hf O O O Hf O O Hf O O O O O O Hf Hf O O O O Hf Hf O O O O O O O O O O Hf O O O O O Hf Hf Hf Hf O Hf O Hf O O O O O Hf O O O Lu O Lu Nb O O Lu O O O O Nb O Lu Lu O O O Lu", "tags": "1001000010000011101111011111001000101000010000101111001100011000011101012112222121111112122211222211221111112121212121112122212122112222121212211111111111111111111111", "positions_angstrom": [[4.807, 7.223, 14.917], [1.394, 6.51, 7.338], [8.62, 4.161, 5.081], [9.952, 7.527, 10.946], [8.257, 10.079, 8.62], [5.277, 7.773, 5.553], [3.845, 8.242, 6.12], [9.301, 0.424, 6.519], [4.432, 10.379, 11.555], [4.896, 7.31, 8.831], [1.675, 0.043, 8.706], [8.517, 4.153, 8.209], [9.757, 8.275, 7.252], [2.667, 0.768, 7.669], [8.292, 10.168, 10.242], [7.31, 2.341, 10.886], [6.166, 1.732, 11.867], [6.628, 7.547, 6.406], [5.289, 8.158, 10.143], [3.427, 1.052, 10.982], [4.061, 2.019, 9.839], [8.775, 7.712, 15.696], [4.367, 3.67, 6.124], [5.985, 0.093, 12.079], [8.515, 1.238, 10.692], [0.104, 3.806, 16.022], [7.83, 5.281, 11.022], [0.626, 7.486, 12.016], [2.022, 5.938, 5.956], [6.277, 7.185, 7.973], [9.353, 9.075, 10.838], [3.202, 4.806, 5.989], [3.911, 0.792, 6.659], [8.727, 9.536, 7.17], [6.539, 2.604, 9.45], [3.847, 7.892, 7.724], [3.891, 6.589, 13.811], [3.892, 2.138, 5.701], [4.679, 3.568, 7.713], [0.535, 7.675, 8.059], [0.061, 2.708, 6.25], [7.835, 3.731, 11.548], [7.195, 4.681, 5.751], [7.486, 8.92, 6.339], [1.434, 8.998, 8.302], [0.747, 5.16, 5.239], [7.748, 1.692, 16.64], [3.81, 9.864, 5.878], [0.002, 7.117, 9.473], [6.901, 9.843, 10.971], [2.875, 0.427, 16.212], [2.89, 1.808, 12.292], [7.202, 4.192, 7.289], [10.064, 4.243, 5.9], [6.396, 5.93, 11.405], [5.084, 6.792, 11.07], [5.148, 2.332, 8.641], [7.341, 6.294, 5.69], [0.371, 0.977, 8.505], [1.734, 3.636, 16.157], [2.255, 0.109, 10.242], [2.702, 7.331, 5.366], [9.688, 4.899, 7.352], [8.979, 2.593, 8.325], [5.714, 4.137, 5.273], [4.373, 6.036, 9.74], [2.598, 4.979, 16.095], [8.179, 5.055, 9.466], [9.943, 1.676, 7.374], [9.134, 9.296, 15.968], [5.21, 1.019, 7.655], [10.258, 4.36, 13.38], [9.959, 1.191, 23.633], [1.16, 10.367, 18.107], [9.91, 4.804, 19.977], [1.21, 3.584, 21.617], [2.962, 5.002, 22.098], [1.21, 2.339, 23.205], [8.216, 7.584, 23.208], [3.122, 6.112, 17.872], [6.462, 5.003, 22.098], [9.798, 5.962, 18.127], [10.208, 7.78, 18.836], [8.379, 8.788, 19.554], [2.314, 7.034, 13.864], [2.98, 0.91, 18.211], [1.175, 5.272, 18.231], [8.221, 8.833, 21.626], [6.455, 4.707, 19.886], [1.211, 6.112, 21.818], [9.962, 10.248, 22.111], [1.213, 8.834, 21.625], [1.278, 3.564, 19.429], [9.973, 9.956, 20.096], [9.966, 8.88, 23.588], [2.961, 8.882, 23.581], [8.211, 2.337, 23.203], [2.959, 3.634, 23.573], [8.899, 6.399, 11.47], [6.583, 5.91, 17.871], [9.96, 3.633, 23.578], [4.71, 0.864, 21.814], [9.977, 2.4, 18.933], [2.818, 7.75, 16.917], [4.534, 9.909, 18.046], [3.089, 4.77, 19.858], [4.456, 8.618, 19.578], [1.944, 0.727, 14.536], [4.713, 6.116, 21.81], [5.119, 7.185, 18.408], [6.459, 3.633, 23.569], [2.847, 2.277, 19.748], [2.959, 10.25, 22.107], [6.333, 0.566, 18.145], [2.966, 6.439, 23.626], [6.004, 10.392, 16.11], [8.213, 0.86, 21.819], [2.722, 7.522, 19.531], [8.239, 4.604, 17.854], [4.132, 5.11, 13.259], [2.961, 1.194, 23.629], [4.839, 4.746, 17.796], [1.209, 0.862, 21.82], [4.708, 3.59, 21.615], [6.461, 10.251, 22.106], [1.906, 2.724, 17.502], [6.463, 6.44, 23.626], [0.057, 1.047, 15.3], [8.217, 3.584, 21.617], [8.214, 6.113, 21.814], [8.281, 3.413, 19.502], [4.733, 3.472, 19.4], [4.71, 2.34, 23.199], [4.714, 7.586, 23.204], [9.962, 6.438, 23.63], [9.963, 4.999, 22.103], [10.008, 6.678, 16.151], [1.213, 7.585, 23.209], [8.425, 1.507, 13.916], [6.464, 8.882, 23.578], [2.958, 10.085, 19.988], [4.712, 8.838, 21.622], [6.459, 1.193, 23.627], [1.208, 8.935, 19.496], [6.785, 2.098, 19.434], [7.971, 4.03, 14.943], [6.389, 9.704, 19.898], [2.367, 8.784, 12.462], [5.44, 2.401, 14.749], [9.409, 10.02, 13.988], [6.789, 1.245, 15.072], [4.752, 1.956, 18.01], [0.829, 10.064, 13.202], [3.934, 3.175, 13.614], [6.491, 10.26, 13.55], [3.284, 9.755, 14.022], [8.155, 10.143, 18.164], [7.909, 6.924, 19.017], [9.429, 3.2, 14.574], [4.234, 7.38, 12.293], [4.157, 9.038, 15.898], [0.277, 6.34, 14.007], [2.23, 2.773, 14.805], [7.453, 7.076, 16.373], [9.065, 7.734, 14.058], [9.826, 0.736, 17.388]]}, "run_times": ["melt and quench of 2 cells with the learned potential PET-MAD, 64 runs (166 atoms): 3,004 to 6,030 s each on 4 vCPUs (AMD EPYC).", "r²SCAN relaxation, 127 runs (166 atoms): 113 to 1,209 s each on 16 vCPUs (AMD EPYC, Intel Xeon).", "HSE06 single point, 4 runs (166 atoms): 428 to 587 s each on 16 vCPUs (AMD EPYC)."]}